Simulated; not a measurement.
{"formula": "CsRbAu2Se2", "space_group": "Amm2", "property": "spin–orbit splittings at the band edges", "method": {"name": "r²SCAN with spin–orbit coupling", "program": "dft", "known_error": "In our tests on 11 semiconductors with no atom heavier than tellurium, r²SCAN's split-off energies were typically 5% under the measured ones (in Carrier and Wei, arXiv:cond-mat/0403409), while its gaps are usually too narrow, and its spin splittings have had only one test against measurement (Sakano et al., arXiv:1205.3005)."}, "notes": ["The bands, and so the gap, were made self-consistent with spin–orbit coupling, with no atom moved.", "Coordinates of k are in the reciprocal axes of the conventional cell.", "The remaining notes are on the crystal's structure and ground state.", "The gap in r²SCAN+rVV10 is typically 20 to 30% too narrow, by our tests."], "structure": {"cell": {"a": 6.739, "b": 6.921, "c": 8.54}, "sites": [["Cs", "2a", 0, 0, 0], ["Rb", "2b", 0.5, 0, 0.2608], ["Au", "4c", 0.2492, 0, 0.6236], ["Se", "2a", 0, 0, 0.4171], ["Se", "2b", 0.5, 0, 0.8285]], "relaxed_in": "r²SCAN+rVV10", "starting_structure": "a calculated one from the Open Quantum Materials Database"}, "values": {"r²SCAN_gap_without_the_coupling_eV": 2.07, "r²SCAN_gap_with_the_coupling_eV": 1.97, "valence_top_at": "zone-boundary point k = (0, 0, 1)", "conduction_bottom_at": "near k = (0, 0.05, 0.14)", "valence_spin_splitting_meV": 0, "valence_spin_splitting_coefficient_α_eV_Å": "under 0.05", "conduction_spin_splitting_meV": 17}, "ground_state": {"method": "r²SCAN+rVV10", "program": "dft", "energy_above_hull_meV_per_atom": 6, "magnetic_order": "none"}, "notes_on_the_results": {"notes": ["Without the coupling, neither edge is a threefold level that lies clear of the other bands, so no split-off energy is given.", "Spins at the valence edge: the band's two branches lie within 1 meV of each other. Near the zone-boundary point k = (0, 0, 1) they have no splitting that is linear in k, or one with a coefficient under 0.05 eV Å. The fit gives about 0.046, which is too small to be resolved here.", "Spins at the conduction edge: the band's two branches lie 17 meV apart. The edge lies 0.108 Å⁻¹ from Γ, where time reversal makes them meet, and 47 meV lower than the band there. That is more than the splitting, so the edge has been moved by something else, and no linear coefficient describes it. Close to Γ the band's branches part by 2αk, with α of 0.33 eV Å across [0 0 1] and next to nothing along it, which doesn't count as the edge's."]}, "run_times": {"this_property": ["r²SCAN single point, 2 runs (6 atoms): 9 s (60 k-points) and 15 s (192 k-points) on 4 vCPUs (AMD EPYC).", "r²SCAN single point with band energies, 2 runs (6 atoms, 60 k-points): 10 s (bands at 13 k-points) and 19 s (bands at 79 k-points) on 4 vCPUs.", "r²SCAN+SOC single point with band energies (6 atoms, 60 k-points, with a search for the band edges over many further k-points): 16 s on 16 vCPUs (AMD EPYC).", "Together these used 7.8 vCPU-minutes."]}}